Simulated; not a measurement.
{"formula": "NiB", "space_group": "Cmcm", "property": "an error bar on a formation energy", "method": {"name": "BEEF-vdW's ensemble, starting from the crystal as relaxed in r²SCAN", "program": "VASP 6.6.1", "settings": {"compare": "elements"}, "run_in": "BEEF-vdW", "as_run": ["Energies in BEEF-vdW, by VASP. Each spread is one standard deviation over its ensemble of functionals, with the structures and densities held.", "The crystal was relaxed again in BEEF-vdW, without spin, as its ground state had no moments, and its volume grew by 3.6%."], "by_quantity": ["formation energy: BEEF-vdW, with its ensemble's spread"], "in_general": "The crystal, its elements and competing phases are relaxed in BEEF-vdW, a trained functional with an ensemble of variants (Wellendorff et al., 2012). Of our 124 nonmagnetic compounds, 65% had a measured enthalpy within one spread. BEEF-vdW's formation enthalpies were 0.18 eV per atom too shallow for insulators, 0.12 for carbides, nitrides and borides, and about right for intermetallics. The spread misses errors that all variants share, as in NiO. VASP gives the energies, their parts, forces and stresses, and ASE makes the ensemble's members from the parts. Our own scripts step the structures to their minima, take differences between phases, and work out the members' spread and shares."}, "notes": ["Energies in BEEF-vdW, by VASP. Each spread is one standard deviation over its ensemble of functionals, with the structures and densities held.", "It wasn't set against any competing phase."], "structure": {"cell": {"a": 2.917, "b": 7.308, "c": 2.964}, "sites": [["Ni", "4c", 0, 0.1467, 0.25], ["B", "4c", 0, 0.432, 0.25]], "relaxed_in": "r²SCAN", "starting_structure": "a measured one from the Crystallography Open Database"}, "values": {"formation_energy_in_BEEF-vdW_in_eV_per_atom": -0.21, "spread_of_the_formation_energy_over_BEEF-vdW's_ensemble_in_eV_per_atom": 0.1}, "notes_on_the_results": {"notes": ["The crystal was relaxed again in BEEF-vdW, without spin, as its ground state had no moments, and its volume grew by 3.6%.", "Formation energy: −0.210 eV per atom, with a spread of 0.100, from ferromagnetic fcc Ni (space group Fm-3m) and α-rhombohedral B (space group R-3m)."], "on_the_method": {"uncertainty_of_the_calculation": {"formation energy": "0.1 eV per atom"}}}, "run_times": {"this_calculation": ["VASP, BEEF-vdW single point (4 atoms, 160 k-points, light settings): 13 s on 16 vCPUs (Intel Xeon).", "The learned potential PET-OMat, finite-difference Hessian to precondition DFT's relaxation, 2 runs (4 atoms): 6 to 7 s each on 4 vCPUs (AMD EPYC).", "VASP, BEEF-vdW relaxation, 2 runs (4 atoms): 2.2 min (560 k-points, 4 steps) and 2.7 min (3,240 k-points, 3 steps) on 16 vCPUs (AMD EPYC).", "VASP, BEEF-vdW single point with its error ensemble, 3 runs: from 36 s (12 atoms, 6×6×6 k-mesh) to 58 s (4 atoms, 3,240 k-points) on 16 vCPUs, summing to 2.2 min.", "Together these used 2.0 vCPU-hours."]}}